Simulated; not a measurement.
{"formula": "In(NO3)3·5H2O", "space_group": "C2/c", "property": "spin–orbit splittings at the band edges", "method": {"name": "r²SCAN with spin–orbit coupling", "program": "dft", "known_error": "In our tests on 11 semiconductors with no atom heavier than tellurium, r²SCAN's split-off energies were typically 5% under the measured ones (in Carrier and Wei, arXiv:cond-mat/0403409), while its gaps are usually too narrow, and its spin splittings have had only one test against measurement (Sakano et al., arXiv:1205.3005)."}, "notes": ["The bands, and so the gap, were made self-consistent with spin–orbit coupling, with no atom moved.", "The crystal has an inversion, which with time reversal keeps every level twofold, so no band's spins are split.", "Coordinates of k are in the reciprocal axes of the conventional cell.", "The remaining notes are on the crystal's structure and ground state.", "In a crystal of molecules, the gap in r²SCAN+rVV10 was typically 35 to 45% narrower than by G₀W₀ in our tests."], "values": {"r²SCAN_gap_without_the_coupling_eV": 4.24, "r²SCAN_gap_with_the_coupling_eV": 4.24, "valence_top_at": "near k = (0.25, 0, 0.38)", "conduction_bottom_at": "Γ", "valence_spin_splitting_meV": 0, "valence_spin_splitting_coefficient_α_eV_Å": 0, "conduction_spin_splitting_meV": 0, "conduction_spin_splitting_coefficient_α_eV_Å": 0}, "structure": {"cell": {"a": 10.147, "b": 9.038, "c": 11.315, "beta": 90.51}, "sites": [["In", "4e", 0, 0.1835, 0.25], ["N", "4e", 0, 0.8822, 0.25], ["N", "8f", 0.2132, 0.4881, 1.0053], ["H", "8f", 0.0419, 0.2941, 0.4815], ["H", "8f", 0.0484, 0.4886, 0.3066], ["H", "8f", 0.0749, 0.171, 0.012], ["H", "8f", 0.2553, 0.1811, 0.1972], ["H", "8f", 0.2437, 0.3315, 0.6636], ["O", "4e", 0, 0.4279, 0.25], ["O", "4e", 0, 0.7474, 0.25], ["O", "8f", 0.0156, 0.2267, 0.0636], ["O", "8f", 0.0632, 0.0432, 0.6739], ["O", "8f", 0.1614, 0.3959, 0.5466], ["O", "8f", 0.1678, 0.4331, 0.9122], ["O", "8f", 0.193, 0.0688, 0.9405], ["O", "8f", 0.2094, 0.2143, 0.2682]], "relaxed_in": "r²SCAN+rVV10", "starting_structure": "a calculated one from the Materials Project"}, "ground_state": {"method": "r²SCAN+rVV10", "program": "dft", "energy_above_hull_meV_per_atom": 0, "magnetic_order": "none"}, "notes_on_the_results": {"notes": ["Without the coupling, neither edge is a threefold level that lies clear of the other bands, so no split-off energy is given."]}, "run_times": {"this_property": ["r²SCAN single point, 2 runs (56 atoms): 17 s (18 k-points) and 24 s (96 k-points) on 16 vCPUs (Intel Xeon).", "r²SCAN single point with band energies, 2 runs (56 atoms, 18 k-points): 10 s (bands at 29 k-points) and 11 s (bands at 55 k-points) on 16 vCPUs (AMD EPYC).", "r²SCAN+SOC single point with band energies (56 atoms, 18 k-points, with a search for the band edges over many further k-points): 19 s on 16 vCPUs (AMD EPYC).", "Together these used 22 vCPU-minutes."]}}